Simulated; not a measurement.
{"formula": "Na2PaTi2S6", "space_group": "C2/m", "property": "orbital make-up of the electronic states", "method": {"name": "r²SCAN, with Löwdin's projections of the states", "program": "our DFT code", "known_error": "In our tests on 61 crystals, our DFT code and VASP agreed within 0.05 eV on a centre and 1 point on a share nine times in ten, but another choice of orbitals often changes a share by 10 to 60% of itself, and typically moves a centre by 0.1 eV, or by 0.3 for an early metal's d and 0.7 for a metal's p."}, "notes": ["Our DFT code projects the states on free atoms' orbitals, made orthogonal by Löwdin's method, and our own script averages over energy, so counts and shares are approximate.", "A shell's centre is the mean energy of the middle 80% of its filled states, over all its element's atoms, and its marks are the means around their 10% and 90% points. Its count includes its share of the bonds, so a formally empty shell has one too.", "Energies are from the Fermi level, and states are counted down to −12 eV, or −17 for Pa 6d, Ti 3d and S 3p. A shell may have gaps between its marks, so its centre is a mean and needn't be a level. Weight in a distant band can pull a mark far out, and the centre too.", "In reality the 5f states of Pa are much changed by spin–orbit coupling and by correlation, which are left out, so their figures are only a rough guide.", "Densities of states are of both spins, and are converged to about 5%, except beside narrow peaks and in dips. Those at the Fermi level are averaged over about 0.1 eV, so beside a steep edge they take in its tail.", "The rest of the states lies in shells that aren't named, such as most elements' outer s, or in no orbital, as between the atoms. Most metals' empty p shells aren't projected on, so their neighbours' counts and shares take in part of that weight.", "The d shell of Pa is wide enough to take in part of the neighbours' states, so its weight in the filled states and at the Fermi level can be too high.", "The remaining notes are on the crystal's structure and ground state.", "Few compounds of Pa have been made, so a missing competing phase is likelier than usual.", "A partly filled 5f shell has several states in r²SCAN, and a calculation can end in one that is up to 0.1 eV per atom above the lowest, with another gap and another ranking of the magnetic orders.", "r²SCAN puts the filled 5f levels of protactinium too high and the empty ones too low, which can close a gap.", "Without a U, r²SCAN can turn an insulating sulfide or selenide with moments into a metal, as r²SCAN did GaV₄S₈ in our tests, though most such metals had no gap in HSE06 either.", "r²SCAN can give a metal moments that are too large, or that the real one lacks, and can choose the wrong order."], "caution": "The crystal's structure or ground state is in some doubt; see the notes after the results.", "values": {"filled_shells": {"Pa 6d": {"electrons_per_atom": 2.8, "centre_eV": null, "lower_mark_eV": null, "upper_mark_eV": -2.8}, "Pa 5f": {"electrons_per_atom": 1.7, "centre_eV": -2.33, "lower_mark_eV": -4.3, "upper_mark_eV": -0.4}, "Ti 3d": {"electrons_per_atom": 2.7, "centre_eV": -2.62, "lower_mark_eV": null, "upper_mark_eV": -0.3}, "S 3p": {"electrons_per_atom": 4.7, "centre_eV": -3.82, "lower_mark_eV": -5.2, "upper_mark_eV": -2.6}}, "states_at_the_fermi_level_per_eV_per_atom": 0.22, "mean_states_per_eV_per_atom_in_ranges_from_the_fermi_level": {"−1.5 to 0 eV": 0.18, "−0.3 to 0 eV": 0.2, "0 to 0.3 eV": 0.44, "0 to 1.5 eV": 1.11}, "shares_at_the_fermi_level_percent": {"Ti 3d": 63, "Pa 5f": 22, "S 3p": 11, "Pa 6d": 2, "the rest": 2}, "states_at_the_fermi_level_per_eV_per_atom_of_its_element": {"Pa 6d": 0.042, "Pa 5f": 0.52, "Ti 3d": 0.75, "S 3p": 0.042}}, "structure": {"cell": {"a": 6.349, "b": 11.126, "c": 7.071, "beta": 107.45}, "sites": [["Na", "4g", 0, 0.1645, 0], ["Pa", "2c", 0, 0, 0.5], ["Ti", "4h", 0, 0.3328, 0.5], ["S", "4i", 0.2788, 0, 0.2853], ["S", "8j", 0.2439, 0.175, 0.7142]], "relaxed_in": "r²SCAN", "starting_structure": "a calculated one from the Alexandria database"}, "ground_state": {"method": "r²SCAN", "program": "our DFT code", "energy_above_hull_meV_per_atom": 22, "magnetic_order": "antiferromagnetic", "kind_of_order_is_decided_in_this_method": false}, "notes_on_the_results": {"notes": ["Part of Pa 6d lies far down, among the s bands, which pull its lower mark down to −13.7 eV, and can pull its centre too, which comes out at −6.11 eV, so neither is given as a value.", "Part of Ti 3d lies far down, among the s bands, which pull its lower mark down to −6.8 eV, so that isn't given as a value.", "Within 1.5 eV of the Fermi level the density of states, per eV and atom and averaged over about 0.1 eV, is highest (2.08) at +1.00 eV. Unaveraged, it is under 0.002, as in a gap or a very light band, from about −2.08 to −0.58 eV.", "The remaining notes are on the crystal's structure and ground state.", "The ground state's moments on protactinium are the spins alone, without the orbital moments that spin–orbit coupling brings. The real moments on protactinium, and their order, may be quite different, or they may vanish.", "The magnetic order is undecided, since the lowest states are too close to rank with confidence."]}, "run_times": {"this_property": ["Our DFT code, r²SCAN single point with density of states (22 atoms, 147 k-points, 720-point k-mesh for the density of states, spin-polarised): 4.0 min on 16 vCPUs (Intel Xeon)."]}}